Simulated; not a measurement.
{"formula": "Tl3AgF6", "space_group": "C2/m", "property": "electric field gradients and quadrupole couplings", "method": {"name": "r²SCAN", "program": "dft", "known_error": "In our tests on 74 crystals, 83 quadrupole couplings of various elements lay typically 10% from the measured ones, and within 25% four times in five, though small ones can be far off."}, "notes": ["The gradients are for atoms at rest. Vzz is the tensor's principal value of largest size. A site's number counts its element's sites in the structure's order.", "Spin–orbit coupling is left out, which can move the gradients at and beside Tl. In our tests it moved some heavy elements' by next to nothing, and Bi's in Bi₂Se₃ by over half.", "We haven't compared a gradient at Tl1 and Tl2 with measurement, so the known error doesn't cover it.", "The remaining notes are on the crystal's structure and ground state.", "r²SCAN puts Cu's and Ag's filled d levels too high, so such a compound's gap is typically 1 to 2 eV too narrow, and can close."], "values": {"sites": {"Tl1": {"Vzz_1e21_V_per_m2": -4.11, "asymmetry": 0.47}, "Tl2": {"Vzz_1e21_V_per_m2": -4.08, "asymmetry": 0.66}, "Ag": {"Vzz_1e21_V_per_m2": 3.16, "asymmetry": 0.39, "Vzz_axis": "along b"}, "F1": {"Vzz_1e21_V_per_m2": 10.8, "asymmetry": 0.04}, "F2": {"Vzz_1e21_V_per_m2": 9.71, "asymmetry": 0.07}}}, "structure": {"cell": {"a": 10.946, "b": 6.151, "c": 6.553, "beta": 126.13}, "sites": [["Tl", "2a", 0, 0, 0], ["Tl", "4i", 0.2459, 0, 0.757], ["Ag", "2d", 0, 0.5, 0.5], ["F", "4i", 0.237, 0, 0.3212], ["F", "8j", 0.0543, 0.2476, 0.8252]], "relaxed_in": "r²SCAN", "starting_structure": "a calculated one from the Alexandria database"}, "ground_state": {"method": "r²SCAN", "program": "dft", "energy_above_hull_meV_per_atom": 0, "magnetic_order": "none"}, "notes_on_the_results": {"notes": ["By Löwdin's projections, Ag's d orbitals hold 9.90 electrons, and dxy + dx²−y² − (dxz + dyz)/2 − dz² is 0.00, with z along the axis of Vzz. These counts move charge from anions to cations, so they compare only between sites with like neighbours, and to about 0.03 electron. A positive imbalance makes Vzz more positive, but uneven p orbitals, which aren't counted, often outweigh it.", "The remaining notes are on the crystal's structure and ground state.", "The crystal's relaxation began in space group P2_1/c with 20 atoms in the primitive cell, and ended within 0.03 Å of the higher symmetry of space group C2/m."]}, "run_times": {"this_property": ["r²SCAN single point with electric field gradients (10 atoms, 6×6×6 k-mesh): 23 s on 4 vCPUs (Intel Xeon).", "r²SCAN single point (10 atoms, 6×6×6 k-mesh): 20 s on 4 vCPUs (Intel Xeon).", "Together these used 2.9 vCPU-minutes."]}}